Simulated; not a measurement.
{"formula": "MgHgS2", "space_group": "R3m", "property": "surface energy and band edges", "of": {"face": "(0 1 -1 8)", "terminations": ["MgHgS2, with MgHgS2 at 2.04 Å beneath it as cut", "MgHgS2, with MgHgS2 at 2.04 Å beneath it as cut"]}, "method": {"name": "r²SCAN on a slab, with HSE06 for the band edges that are marked so", "program": "dft", "known_error": "In our tests on ten faces, ionisation energies were on average 0.4 eV off in HSE06 and 0.8 in r²SCAN, and up to 1.1 and 1.7 too low (MgO), and seven faces' affinities 0.3 and 0.4 eV off on average, and up to 0.9 and 1.2; the surface energy is untested."}, "notes": ["The cut breaks 4.2 Hg–S (2.55 to 2.56 Å) and 4.2 Mg–S (2.45 to 2.47 Å) bonds per nm², for the two new faces together.", "The slab's two sides end in the same planes, but their atoms may lie differently, so its energy and stress are their means, and any pair of numbers has one for each.", "The slab is bare and stoichiometric. A learned potential (PET-OMat) chose its cut and starting positions, from which r²SCAN relaxed it, with its middle held. A reconstruction may have been missed.", "The values leave out spin–orbit coupling."], "caution": "The crystal's structure or ground state is in some doubt; see the notes after the results.", "structure": {"cell": {"a": 4.107, "c": 19.958}, "sites": [["Mg", "3a", 0, 0, 0], ["Hg", "3a", 0, 0, 0.4967], ["S", "3a", 0, 0, 0.3685], ["S", "3a", 0, 0, 0.8772]], "relaxed_in": "r²SCAN", "starting_structure": "a calculated one from the Alexandria database", "slab": {"atoms": 40, "thickness_A": 20.4, "surface_cell": {"a": 4.11, "b": 11.59, "gamma": 90.0}}}, "values": {"mean_surface_energy_J_per_m2": 0.43, "ionisation_energy_eV": [6.07, 5.89], "electron_affinity_eV": [4.94, 4.76], "ionisation_energy_hse06_eV": [6.42, 6.26], "electron_affinity_hse06_eV": [4.72, 4.57], "mean_tensile_surface_stress_averaged_over_directions_N_per_m": 0.1, "outer_atoms_move_out_from_slab_middle_A": [{"S": 0.1, "Hg": -0.53, "Mg": -0.49}, {"S": {"least": 0.02, "greatest": 0.23}, "Hg": -0.42, "Mg": -0.5}]}, "ground_state": {"method": "r²SCAN", "program": "dft", "energy_above_hull_meV_per_atom": 40, "magnetic_order": "none"}, "notes_on_the_results": {"notes": ["Another cut of this face gives 0.47 J/m², as the mean of its two sides.", "The remaining notes are on the crystal's structure and ground state.", "Another structure of this formula, one from Alexandria in space group Pna2_1, lies 5 meV per atom below the crystal.", "Without spin–orbit coupling, a narrow gap in r²SCAN of a compound of Sb, Te, Hg or Tl can be too wide as well as too narrow."]}, "run_times": {"this_property": ["The learned potential PET-OMat, first guess at the structure, which DFT may not use (4 atoms): 12 s on 4 vCPUs (AMD EPYC).", "The learned potential PET-OMat, screening and relaxations of candidate slabs, 4 runs (at most 128 atoms): from 27 s (1 face) to 3.4 min (12 faces) on 16 vCPUs (AMD EPYC), summing to 5.8 min.", "r²SCAN relaxation in a fixed cell, 8 runs (cell with vacuum): from 22 s (28 atoms, 8 k-points, 4 steps) to 95 s (56 atoms, 4 k-points, 17 steps) on 16 vCPUs (AMD EPYC), summing to 5.5 min.", "r²SCAN single point, 11 runs: from 5 s (4 atoms, 108 k-points) to 64 s (4 atoms, 2,100 k-points) on 4 vCPUs (AMD EPYC), summing to 5.2 min.", "r²SCAN single point, 13 runs (cell with vacuum): from 14 s (40 atoms, 4 k-points) to 1.7 min (32 atoms, 84 k-points) on 16 vCPUs, summing to 8.1 min.", "r²SCAN single point with band energies, 4 runs (cell with vacuum): from 51 s (40 atoms, 9 k-points, bands at 20 k-points) to 1.7 min (56 atoms, 9 k-points, bands at 20 k-points) on 16 vCPUs (AMD EPYC), summing to 4.7 min.", "r²SCAN single point with band energies, 2 runs (4 atoms, bands at 1 k-point): 5 s (108 k-points) and 6 s (196 k-points) on 4 vCPUs (AMD EPYC).", "HSE06 single point (4 atoms, 196 k-points): 9 s on 16 vCPUs (AMD EPYC).", "HSE06 single point, 4 runs (cell with vacuum): from 27 s (28 atoms, 4 k-points) to 81 s (40 atoms, 4 k-points) on 16 vCPUs (AMD EPYC), summing to 3.6 min.", "Together these used 7.8 vCPU-hours.", "These runs were for 6 cuts of its faces together."]}}